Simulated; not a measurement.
{"formula": "Cs3WH7", "space_group": "Fmm2", "property": "electric field gradients and quadrupole couplings", "method": {"name": "r²SCAN", "program": "dft", "known_error": "In our tests on 74 crystals, none a known magnet or with a U, 83 quadrupole couplings lay typically 10% from the measured ones, but small ones can be far off, and in four salts with nearly degenerate d orbitals Fe's Mössbauer splittings were mostly 1.6 to 3 times too large."}, "notes": ["The gradients are for atoms at rest. Vzz is the tensor's principal value of largest size. A coupling is the size of eQVzz/h, for the isotope's tabulated quadrupole moment Q (Stone, IAEA, INDC(NDS)-0833, 2021). A site's number counts its element's sites in the structure's order.", "Spin–orbit coupling is left out, which can move the gradients at and beside W. In our tests it moved some heavy elements' by next to nothing, and Bi's in Bi₂Se₃ by over half.", "We haven't compared a gradient at W with measurement, so the known error doesn't cover it.", "The gradients are those of the magnetic state, whose order, uneven filling of the orbitals or slight distortion can give a site a gradient or an asymmetry that the structure's symmetry forbids. Where it makes a site's atoms differ, the largest is given. An NQR line leaves out the hyperfine field of that order, which would split it.", "Our tests had no ²H.", "The remaining notes are on the crystal's structure and ground state.", "The magnetic orders were compared without spin–orbit coupling, which is strong on W, and can change which is lowest.", "r²SCAN can choose the wrong magnetic order, or give one to a crystal that really has none."], "caution": "Some of these results are doubtful; see the notes after them.", "structure": {"cell": {"a": 9.344, "b": 9.833, "c": 9.101}, "sites": [["Cs", "4a", 0, 0, 0], ["Cs", "8b", 0.25, 0.25, 0.2349], ["W", "4a", 0, 0, 0.4792], ["H", "4a", 0, 0, 0.6784], ["H", "8c", 0, 0.1894, 0.4789], ["H", "8d", 0.1092, 0, 0.3191], ["H", "8d", 0.1849, 0, 0.5358]], "relaxed_in": "r²SCAN", "starting_structure": "a calculated one from the Alexandria database"}, "values": {"sites": {"Cs1": {"Vzz_1e21_V_per_m2": 4.17, "asymmetry": 0.82, "Vzz_axis": "along b (towards a neighbouring H)", "isotope": "133Cs", "quadrupole_coupling_size_MHz": 0.346, "highest_NQR_line_MHz": 0.069}, "Cs2": {"Vzz_1e21_V_per_m2": -6.6, "asymmetry": 0.18, "Vzz_axis": "at 23° to the line to its nearest atom, an H", "isotope": "133Cs", "quadrupole_coupling_size_MHz": 0.548, "highest_NQR_line_MHz": 0.117}, "W": {"Vzz_1e21_V_per_m2": 19.0, "asymmetry": 0.1}, "H1": {"Vzz_1e21_V_per_m2": 0.95, "asymmetry": 0.04, "isotope": "2H", "quadrupole_coupling_size_MHz": 0.066, "highest_NQR_line_MHz": 0.05}, "H2": {"Vzz_1e21_V_per_m2": 0.81, "asymmetry": 0.01, "isotope": "2H", "quadrupole_coupling_size_MHz": 0.056, "highest_NQR_line_MHz": 0.042}, "H3": {"Vzz_1e21_V_per_m2": 0.99, "asymmetry": 0.13, "isotope": "2H", "quadrupole_coupling_size_MHz": 0.068, "highest_NQR_line_MHz": 0.053}, "H4": {"Vzz_1e21_V_per_m2": 0.96, "asymmetry": 0.07, "isotope": "2H", "quadrupole_coupling_size_MHz": 0.066, "highest_NQR_line_MHz": 0.051}}}, "ground_state": {"method": "r²SCAN", "program": "dft", "energy_above_hull_meV_per_atom": 57, "magnetic_order": "antiferromagnetic"}, "notes_on_the_results": {"notes": ["Where the asymmetry is near 1, Vzz's sign and axis say little.", "The remaining notes are on the crystal's structure and ground state.", "Without a U, the gap in r²SCAN of a compound with moments on an open d shell can be several times too narrow."]}, "run_times": {"this_property": ["r²SCAN single point with electric field gradients (22 atoms, 96 k-points, spin-polarised): 17 s on 16 vCPUs (Intel Xeon)."]}}